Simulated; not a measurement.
{"step": "CoH(PF2)(PF3)* → CoH(PF3)* + PF2*", "face": "CoAl(110)", "about": "Part of a network of reactions for the thermal atomic layer deposition of CoAl on itself. The slab was cut from the crystal at rev-vdW-DF2's lattice (a = 2.839 Å), and is 6.2 Å thick, with its lowest 50% of atoms held and Al and Co outermost. It's the face that NiAl and RhAl have lowest in rev-vdW-DF2, and its surface energy is 5% above that of CoAl's own lowest, (210), at the middle of the film's range of chemical potentials. In rev-vdW-DF2's tests of this slab with Cl, CO and an adatom, a finer k-mesh than the energies' moved an energy of adsorption by up to 0.02 eV (0.8%), a wider cell (where the site was the same) by 0.006 eV (0.3%), and more held layers by 0.04 eV (1.9%), where the percentages are of those energies' mean size. The clean slab has no moment in rev-vdW-DF2, but r²SCAN+rVV10 has a magnetic state that is 41 meV an atom lower, which isn't used.", "method": "Plane-wave PAW DFT in our DFT code. rev-vdW-DF2 made the structures and vibrations, from starts that learned potentials proposed, and r²SCAN+rVV10, optB88-vdW and RPBE are single points on those structures. optB88-vdW is close kin to rev-vdW-DF2, so their agreement shows little, and RPBE has no dispersion, so it binds large fragments too weakly. A star marks what is adsorbed. Each fragment is alone in its cell on a clean face, where a film that grows is crowded and rough. Energies are electronic, with no zero-point energy unless they say so. The slab is Al32Co32, with its lowest 32 atoms held, in a cell of 0.91 nm² by 25 Å, with a dipole correction. Its k-mesh is 2×2 shifted for structures and 3×3 shifted for energies, which are extrapolated from a Gaussian smearing of 0.2 eV. Each energy had a search for lower electronic states. rev-vdW-DF2's also tested for a magnet, and the other methods have spin only where it found one. Wavenumbers are with the slab held still, so by the reduced mass the stretch of a bond to one of its atoms is too low, by up to about half where that atom is much the lighter. Reactants and products are each at their lowest found, and apart, from runs that aren't among those timed here. Atoms count as bonded within 1.22 times the sum of their covalent radii plus 0.1 Å, and hollows of different stacking aren't told apart.", "search": "The learned potential PET-MAD began 18 scans and 40 guesses with the bonds half made, and refined the lowest, which it also tried at 24 other places. Another learned potential climbed from 32 copies of the lowest tops. DFT tried 4 of the lowest paths, and a lower one may exist. Moves between sites and conformers are taken to be faster than the step. One calculator jumped between all these structures, which is the likely cause of any warning on its trajectory's energy.", "known_errors": ["Against 15 barriers of small molecules on Ru, Rh, Ir and NiAl, derived from measurements (three are those of functionals that match molecular beams, one of them RPBE), the mean absolute error was 0.41 eV (46% of the mean size) in rev-vdW-DF2, 0.50 (55%) in r²SCAN+rVV10, 0.35 (39%) in optB88-vdW and 0.16 (18%) in RPBE. On average rev-vdW-DF2 put the 7 from the gas 0.56 eV (77%) too low, the 5 splittings on the surface 0.29 eV (31%) too low and the 3 recombinations 0.28 eV (22%) too high. In rev-vdW-DF2, 29 differences between them of over 0.2 eV (0.87 on average) were 58% off, and 86% had the right sign. So rev-vdW-DF2 missed our pass mark (0.2 eV and 25%, with differences under 50% off and 85% right in sign). RPBE met it. Trends between faces are barely tested. No measured case had a halogen, a precursor or a large ligand, or was on Mo or a silicide.", "In all 26 whole reactions that were checked against tabulated enthalpies (of metal halides, carbonyls and RuO₄), all four methods put the way from the gaseous precursor to the film too far uphill, by a mean 1.6 to 1.9 eV a molecule (47% to 57% of the mean size). Their spread doesn't show this error, and how it's shared among the steps is unknown.", "A random 162 steps were searched again on PET-MAD alone, about three times as hard and from another seed. In rev-vdW-DF2 its top was over 0.1 eV lower (about 14% of a typical barrier) in 24, and that much higher in 11. Only 10 of the lower ones were converged saddles that lead to the products, and those were at most 0.5 eV lower.", "As a test of the program alone, VASP made r²SCAN+rVV10 single points on the same structures for 1099 steps of smaller fragments without spin. Its barriers differed from our DFT code's by a mean 0.004 eV (0.6% of their mean size), and by at most 0.03."], "outcome": "The top is a saddle that was converged on DFT's forces, with a negative curvature along its mode. DFT relaxations from its two sides gave the structures before and after it. Those could stop at 0.05 eV/Å, so either may be a shelf and no true minimum. The Co–P distance is already 2.95 Å in the minimum before this saddle, which is past what counts as a bond. DFT also followed that first stretch, and its top lies 0.42 eV lower in rev-vdW-DF2.", "top_above_the_reactants_eV": {"rev-vdW-DF2": 0.81, "optB88-vdW": 0.76, "RPBE": 0.63}, "reaction_energy_eV": {"rev-vdW-DF2": 0.13, "optB88-vdW": 0.15, "RPBE": 0.17, "signs": "agree"}, "rates": {"about": "By transition-state theory, at kT/h over the highest in free energy of the top and the two sides, with no tunnelling, diffusion or count of equivalent paths. Where two fragments meet, a constant is per site, and is to be multiplied by both coverages. The adsorbate's atoms vibrate harmonically on a rigid slab, with imaginary modes and those under 50 cm⁻¹ raised to that, which understates the entropy of what is loosely bound.", "°C": [200, 300, 400], "forward": {"rev-vdW-DF2_zero_point_change_to_the_top_eV": -0.04, "rev-vdW-DF2_prefactor_over_the_top_at_300_°C_per_s": "5.2e+12", "log10_rate_constant_per_s": {"rev-vdW-DF2": [4.4, 5.9, 6.9], "r²SCAN+rVV10": [3.2, 4.9, 6.1], "optB88-vdW": [5.0, 6.4, 7.3], "RPBE": [6.3, 7.5, 8.3], "range": [3.1, 2.6, 2.2], "range_without_RPBE": [1.8, 1.5, 1.2]}}, "backward": {"rev-vdW-DF2_zero_point_change_to_the_top_eV": 0.01, "rev-vdW-DF2_prefactor_over_the_top_at_300_°C_per_s": "8.7e+12", "log10_rate_constant_per_s": {"rev-vdW-DF2": [5.6, 6.9, 7.8], "r²SCAN+rVV10": [3.5, 5.2, 6.3], "optB88-vdW": [6.3, 7.5, 8.3], "RPBE": [7.9, 8.8, 9.4], "range": [4.4, 3.6, 3.1], "range_without_RPBE": [2.8, 2.3, 2.0]}}}, "in_rev-vdW-DF2": {"apart": {"CoH(PF2)(PF3)*": "Co to 2 Al and 2 Co; P to 1 Co; H to 1 Co", "CoH(PF3)*": "Co to 2 Al and 1 Co; P to 1 Co; H to 1 Co", "PF2*": "P to 2 Al and 2 Co"}, "along_the_path": {"before": {"eV_against_the_top_on_the_structures_mesh": -0.47, "parting_Co1–P7_Å": 2.95, "bonded": "Co to 2 Al and 2 Co; P to 2 Al and 2 Co; H to 1 Co"}, "top": {"eV_against_the_top_on_the_structures_mesh": 0.0, "parting_Co1–P7_Å": 3.69, "bonded": "Co to 2 Al and 1 Co; P to 2 Al and 2 Co; H to 1 Co"}, "after": {"eV_against_the_top_on_the_structures_mesh": -0.36, "parting_Co1–P7_Å": 4.7, "bonded": "Co to 2 Al and 2 Co; P to 2 Al and 2 Co; H to 1 Co"}}, "at_the_top": {"bonds_to_the_slab_Å": {"Co1–Al(s)": [2.32, 2.96], "Co1–Co(s)": [2.35], "P7–Co(s)": [2.11, 2.12], "P7–Al(s)": [2.72, 2.73], "H9–Co(s)": [1.57]}, "own_bonds_Å": {"Co1–P3": 2.09, "F2–P3": 1.58, "P3–F4": 1.58, "P3–F5": 1.58, "F6–P7": 1.62, "P7–F8": 1.62, "Co1–H9": 1.73}, "bader_charge_e": -0.97, "bader_charges_e": {"Co1": -0.14, "F2": -0.81, "P3": 2.3, "F4": -0.79, "F5": -0.8, "F6": -0.8, "P7": 1.15, "F8": -0.8, "H9": -0.29}, "work_function_eV": {"clean": 5.0, "with_it": 5.45}, "d_band_centre_of_the_bonded_atoms_when_clean_eV": -0.72, "moment_of_the_cell_μB": 2.02, "largest_move_of_a_slab_atom_Å": 0.21, "wavenumbers_cm-1": "70i 22 33 44 73 91 120 129 134 166 197 210 234 294 307 337 343 360 409 483 725 751 799 812 826 962 1572", "structure_Å": "Co1 0.00 0.00 1.81; F2 2.98 -0.04 3.04; P3 1.44 -0.32 3.29; F4 1.31 0.42 4.68; F5 1.60 -1.80 3.83; F6 0.30 4.12 2.70; P7 1.27 3.45 1.60; F8 2.27 2.83 2.71; H9 -1.67 -0.05 1.36; Al(s) -0.37 -2.35 0.04; Al(s) 1.32 -0.05 -0.10; Co(s) -1.29 -0.07 -0.15; Al(s) -0.50 4.63 -0.09; Al(s) 3.00 2.20 -0.11; Co(s) 2.01 4.50 -0.07; Co(s) 0.49 2.30 0.00"}}, "doubts": ["Some of these results are doubtful; see the notes after them."], "notes_on_the_results": {"doubts": ["CoH(PF3)* has a ligand that touches its Co only by another atom than the usual P, which is 3.35 Å away.", "CoH(PF3)* has a moment, but r²SCAN+rVV10 would make the whole slab a magnet. So that method ran without spin, and its energy includes rev-vdW-DF2's change with spin, of -0.28 eV.", "CoH(PF3)* had the program's warning on its electronic state: unconfirmed state.", "The top has a moment, but r²SCAN+rVV10 would make the whole slab a magnet. So that method ran without spin, and its energy includes rev-vdW-DF2's change with spin, of -0.25 eV.", "The top has a moment in RPBE that differs from rev-vdW-DF2's by over 2 μB, so that energy may include the slab's own magnetism."]}, "run_times": ["a search for a fragment's poses with the learned potential PET-MAD (73 atoms): 779 s on 16 vCPUs (Intel Xeon).", "a search for a step's saddles with the learned potential PET-MAD (73 atoms): 873 s on 16 vCPUs (AMD EPYC).", "rev-vdW-DF2 search for a saddle and its ends in our DFT code, with the learned potential PET-MAD choosing the steps, 3 runs (73 atoms): 1,023 to 3,211 s each on 16 vCPUs (AMD EPYC, Intel Xeon).", "rev-vdW-DF2 relaxation of a slab in our DFT code (64 atoms): 17 s on 16 vCPUs (AMD EPYC).", "rev-vdW-DF2 single point on a slab in our DFT code, with a search for lower electronic states, 4 runs (64 to 73 atoms): 11 to 499 s each on 16 vCPUs (AMD EPYC, Intel Xeon).", "r²SCAN+rVV10 single point on a slab in our DFT code, with a search for lower electronic states, 2 runs (64 to 73 atoms): 66 to 93 s each on 16 vCPUs (AMD EPYC).", "optB88-vdW single point on a slab in our DFT code, with a search for lower electronic states, 2 runs (64 to 73 atoms): 23 to 582 s each on 16 vCPUs (AMD EPYC).", "RPBE single point on a slab in our DFT code, with a search for lower electronic states, 2 runs (64 to 73 atoms): 18 to 1,498 s each on 16 vCPUs (AMD EPYC, Intel Xeon).", "searches for saddles and their ends with a learned potential, and not DFT (73 atoms): 28 s on one shared H100.", "rev-vdW-DF2 force constants of an adsorbate by finite differences in our DFT code, 2 runs (73 atoms): 666 to 1,640 s each on 16 vCPUs (Intel Xeon)."]}